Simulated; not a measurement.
{"material": "amorphous SiO₂/largely crystalline HfO₂ with an oxide layer of 75% Al and 25% V", "family": "dipole layers between amorphous silica and largely crystalline hafnia", "design": {"dopant": "V", "codopant": "Al", "share": 75}, "added_cations_1e14_per_cm2": {"Al": 5.44, "V": 1.81}, "method": "Learned potentials made this structure. NEP89 quenched the two films, and PET-MAD relaxed them, and then, with every mass set to 25 u, melted the middle of the stack at 5000 K, held it at 3200 K for 4.5 ps, cooled it to 1400 K in 9 ps and then to 100 K, and relaxed it. r²SCAN at 500 eV (PAW, Γ point, dipole correction) then relaxed it for up to 12 steps, towards 0.12 eV/Å. Atoms tagged 0 stayed where the potentials put them, and those tagged 2 moved as one body. The undoped stacks' and crystalline oxides' values were calculated beforehand in the DFT code, with the same PAW files. A threshold shift is the vacuum step of a blank, which is the same stack with a layer of HfO₂, less this stack's.", "check_against_measurements": "This method missed its check: for six elements, differences between mean shifts were 0.32 V off, where 0.25 was allowed and predicting no change gives 0.44. That supports a large change's direction, and not its size. The other quantities are unchecked. Measured with Al alone, in other stacks: +40 mV for each 10¹⁴/cm² (Suarez-Segovia et al., IEEE Electron Device Letters), and +0.12 V for 0.56 nm of its oxide (Zheng et al., IEEE Transactions on Electron Devices, 2022). No measured shift was compared for V.", "limits": "There is no silicon channel, gate metal or fixed charge, and the layer was put at the interface by hand. The potentials have no explicit long-range electrostatics. PET-MAD's energies favour large dipoles more than r²SCAN's do, so it probably exaggerates differences between layers. The slab's free faces can set its gap. The melt's height is fixed by an assumed volume for each oxide, which the added thickness mostly repeats.", "note": "This is one small glass. Its step scatters from glass to glass by 0.6 to 1.2 V, depending on the layer, so only the mean of many is a prediction. A state's shares are as the DFT code divides it among the atoms, and another division would give other shares.", "zero_of_the_shifts": "The blank only adds HfO₂ to HfO₂, which should shift nothing, yet its vacuum step lies 0.26 ± 0.05 V from that of the stack with no layer, for an unknown cause. So the zero of these shifts is unsure by about that much, and those from the blank were mostly more negative than the measured ones.", "threshold_shift_of_all_cells_V": {"mean": 0.284, "standard_error": 0.077, "cells": 127, "mean_from_the_stack_with_no_layer": 0.555}, "r2SCAN": {"vacuum_step_hafnia_less_silica_eV": -1.855, "slab_gap_eV": 2.699, "highest_filled_state_shares": {"O": 0.93, "Si": 0.01, "Hf": 0.01, "V": 0.01, "Al": 0.04}, "lowest_empty_state_shares": {"O": 0.24, "Si": 0.01, "Hf": 0.01, "V": 0.72, "Al": 0.03}, "threshold_shift_V": 0.71, "largest_force_left_eV_per_angstrom": 0.337, "dopants": {"Al": {"effective_coordination_number": 3.78, "oxygen_bond_angstrom": 1.762, "share_of_its_oxygens_on_Si": 0.25, "share_of_its_oxygens_on_Hf": 0.5}, "V": {"effective_coordination_number": 3.94, "oxygen_bond_angstrom": 1.708, "share_of_its_oxygens_on_Si": 0.25, "share_of_its_oxygens_on_Hf": 0.38}}, "Si_O_Si_bridges": 40, "oxygens_on_one_Si": 16, "O_O_bonds": 0}, "structure_from_the_learned_potentials": {"cell_angstrom": [10.5, 10.5, 29.0], "elements": "O O O O O O O O O Si O O Si Si O Si Si Si O O O O O O O Si O O O O O Si O O O O O O O O O O Si Si Si O Si O O O Si O O O Si Si O O Si Si Si O Si O Si Si O O Si O Si Si O Hf O O Hf Hf Hf O O Hf Hf O O O O Hf O O O O Hf Hf Hf Hf Hf O O O O Hf Hf O O O Hf O Hf O O O Hf Hf O O Hf O O Hf O Hf O O O Hf Hf O O O O O O Hf O O O O O O O O O O O O O V O Al Al V O Al O Al O O O O O O O O Al Al", "tags": "0110111011010100010100100010011100100001110011011111110100010000010011112111221212211112112211111122211222221222112122222212122111112212221211111111111111111111111111", "positions_angstrom": [[2.528, 2.356, 7.909], [0.694, 1.154, 12.505], [8.738, 9.745, 10.985], [9.384, 2.866, 5.636], [4.424, 4.197, 12.68], [1.328, 2.35, 10.251], [3.229, 4.64, 15.097], [5.701, 1.542, 8.295], [2.893, 0.39, 11.185], [1.396, 7.33, 10.06], [9.777, 0.232, 5.906], [1.122, 5.848, 10.73], [1.121, 2.605, 8.683], [7.042, 4.342, 18.738], [4.651, 5.591, 5.367], [5.046, 5.304, 8.521], [5.757, 1.38, 6.682], [9.869, 9.458, 9.891], [10.267, 6.33, 7.722], [9.629, 4.049, 11.753], [6.161, 8.542, 8.024], [0.676, 4.146, 8.527], [2.34, 8.19, 11.046], [8.3, 8.687, 6.355], [2.06, 7.514, 8.507], [2.782, 2.344, 6.291], [4.898, 1.724, 13.887], [6.246, 7.569, 5.581], [6.214, 5.723, 7.489], [10.106, 6.55, 12.777], [10.406, 7.946, 10.036], [0.227, 5.27, 12.002], [2.756, 3.814, 5.603], [6.211, 10.37, 6.207], [7.634, 2.871, 10.052], [10.495, 1.789, 7.842], [9.468, 9.701, 8.361], [2.093, 6.323, 6.198], [4.251, 1.66, 6.069], [4.466, 9.202, 9.921], [0.621, 10.416, 10.156], [6.721, 8.196, 10.666], [6.706, 8.83, 6.527], [8.045, 3.649, 6.223], [3.443, 9.356, 11.158], [2.39, 7.506, 17.409], [3.29, 5.213, 6.185], [8.025, 8.055, 12.976], [1.262, 4.576, 13.075], [4.936, 6.626, 9.473], [2.119, 0.152, 16.143], [5.415, 3.979, 9.376], [6.663, 10.249, 12.491], [7.08, 4.798, 11.713], [1.117, 7.121, 7.236], [8.277, 4.174, 10.811], [1.428, 1.684, 5.642], [7.371, 4.934, 5.395], [9.78, 4.975, 8.488], [1.37, 0.972, 11.094], [6.162, 5.963, 5.884], [6.855, 2.518, 6.246], [9.676, 9.382, 6.79], [8.59, 4.231, 7.663], [10.389, 1.69, 6.21], [5.612, 8.125, 9.494], [3.717, 4.89, 7.716], [0.492, 8.458, 6.545], [7.512, 9.063, 11.819], [8.914, 5.301, 9.813], [6.029, 2.487, 9.647], [8.961, 7.057, 13.861], [3.58, 9.125, 23.633], [3.772, 4.219, 17.793], [9.489, 6.166, 17.669], [5.627, 3.553, 18.891], [1.831, 2.724, 23.203], [1.832, 7.973, 23.201], [10.403, 4.333, 18.056], [7.083, 6.684, 23.57], [7.052, 5.574, 19.832], [3.58, 5.309, 22.103], [5.331, 7.972, 23.202], [3.48, 7.944, 19.867], [6.036, 4.343, 14.493], [3.701, 10.392, 15.943], [9.354, 0.77, 14.744], [0.085, 0.06, 22.102], [0.288, 7.999, 18.836], [1.818, 0.519, 17.679], [0.079, 3.875, 23.627], [5.33, 9.44, 21.814], [0.442, 7.728, 16.6], [5.003, 1.686, 19.586], [5.136, 7.004, 19.5], [1.787, 1.244, 19.442], [7.882, 4.187, 15.631], [7.185, 2.237, 15.776], [0.082, 6.685, 23.569], [3.582, 1.435, 23.575], [1.832, 4.188, 21.811], [6.823, 9.775, 18.14], [5.299, 1.031, 15.871], [8.833, 9.443, 21.81], [1.833, 1.462, 21.621], [8.834, 6.714, 21.615], [8.831, 2.722, 23.196], [0.082, 9.127, 23.627], [9.02, 1.465, 19.458], [7.078, 3.873, 23.622], [5.328, 1.46, 21.615], [7.082, 1.433, 23.566], [9.146, 7.045, 19.434], [2.011, 6.734, 19.362], [5.331, 6.711, 21.618], [7.543, 8.217, 19.214], [5.329, 2.723, 23.196], [8.83, 4.192, 21.808], [8.837, 1.464, 21.613], [0.081, 5.308, 22.101], [1.834, 6.71, 21.618], [7.081, 0.057, 22.1], [0.039, 0.25, 20.019], [3.581, 3.876, 23.629], [4.57, 7.868, 15.3], [7.08, 5.309, 22.101], [3.581, 0.058, 22.107], [7.079, 4.907, 17.241], [6.852, 10.156, 16.093], [1.191, 9.367, 15.777], [3.654, 5.42, 19.911], [3.575, 0.345, 20.039], [1.834, 9.437, 21.809], [8.832, 7.975, 23.198], [7.05, 0.535, 19.895], [3.581, 6.684, 23.573], [0.082, 1.434, 23.573], [5.329, 4.19, 21.807], [4.436, 2.89, 16.279], [7.082, 9.125, 23.626], [3.27, 2.686, 19.049], [0.094, 5.536, 19.959], [5.249, 8.494, 18.02], [8.336, 3.394, 18.997], [5.416, 1.766, 10.94], [8.618, 0.492, 17.738], [4.174, 9.299, 12.615], [5.811, 5.094, 12.885], [0.252, 2.606, 19.081], [4.104, 7.669, 16.895], [4.46, 3.441, 14.489], [2.04, 5.583, 14.294], [4.624, 6.07, 17.691], [0.369, 1.073, 14.151], [1.698, 1.373, 15.164], [5.345, 0.842, 12.398], [0.996, 6.087, 15.51], [5.451, 0.812, 17.91], [8.22, 5.695, 14.348], [9.534, 7.824, 15.162], [5.39, 6.714, 12.897], [2.7, 6.922, 13.532], [9.658, 3.675, 16.362], [1.849, 4.892, 17.961], [4.237, 7.846, 13.662], [8.24, 0.823, 15.994]]}, "structure_after_r2SCAN": {"cell_angstrom": [10.5, 10.5, 29.0], "elements": "O O O O O O O O O Si O O Si Si O Si Si Si O O O O O O O Si O O O O O Si O O O O O O O O O O Si Si Si O Si O O O Si O O O Si Si O O Si Si Si O Si O Si Si O O Si O Si Si O Hf O O Hf Hf Hf O O Hf Hf O O O O Hf O O O O Hf Hf Hf Hf Hf O O O O Hf Hf O O O Hf O Hf O O O Hf Hf O O Hf O O Hf O Hf O O O Hf Hf O O O O O O Hf O O O O O O O O O O O O O V O Al Al V O Al O Al O O O O O O O O Al Al", "tags": "0110111011010100010100100010011100100001110011011111110100010000010011112111221212211112112211111122211222221222112122222212122111112212221211111111111111111111111111", "positions_angstrom": [[2.528, 2.356, 7.909], [0.973, 0.937, 12.53], [8.786, 9.817, 10.954], [9.384, 2.866, 5.636], [4.358, 4.204, 12.604], [1.304, 2.353, 10.262], [3.338, 4.653, 15.113], [5.701, 1.542, 8.295], [2.999, 0.427, 10.971], [1.414, 7.342, 10.049], [9.777, 0.232, 5.906], [1.188, 5.839, 10.675], [1.121, 2.605, 8.683], [7.231, 4.394, 18.474], [4.651, 5.591, 5.367], [5.046, 5.304, 8.521], [5.757, 1.38, 6.682], [9.914, 9.473, 9.875], [10.267, 6.33, 7.722], [9.694, 4.061, 11.726], [6.161, 8.542, 8.024], [0.676, 4.146, 8.527], [2.365, 8.208, 11.035], [8.3, 8.687, 6.355], [2.06, 7.514, 8.507], [2.782, 2.344, 6.291], [4.929, 1.727, 13.734], [6.246, 7.569, 5.581], [6.214, 5.723, 7.489], [10.228, 6.595, 12.689], [10.422, 7.952, 10.051], [0.303, 5.275, 11.953], [2.756, 3.814, 5.603], [6.211, 10.37, 6.207], [7.695, 2.852, 10.001], [10.495, 1.789, 7.842], [9.468, 9.701, 8.361], [2.093, 6.323, 6.198], [4.251, 1.66, 6.069], [4.493, 9.169, 9.843], [0.692, 10.404, 10.092], [6.783, 8.228, 10.618], [6.706, 8.83, 6.527], [8.045, 3.649, 6.223], [3.463, 9.38, 11.041], [2.603, 7.689, 17.083], [3.29, 5.213, 6.185], [8.11, 8.086, 12.888], [1.362, 4.618, 13.032], [4.965, 6.609, 9.494], [2.429, 0.207, 15.98], [5.449, 3.982, 9.366], [6.697, 10.249, 12.462], [7.116, 4.713, 11.685], [1.117, 7.121, 7.236], [8.335, 4.142, 10.782], [1.428, 1.684, 5.642], [7.371, 4.934, 5.395], [9.78, 4.975, 8.488], [1.453, 0.944, 11.043], [6.162, 5.963, 5.884], [6.855, 2.518, 6.246], [9.676, 9.382, 6.79], [8.59, 4.231, 7.663], [10.389, 1.69, 6.21], [5.652, 8.1, 9.481], [3.717, 4.89, 7.716], [0.492, 8.458, 6.545], [7.571, 9.104, 11.762], [8.921, 5.316, 9.81], [6.074, 2.49, 9.619], [9.078, 7.122, 13.746], [3.804, 9.212, 23.355], [3.963, 4.317, 17.495], [9.513, 6.11, 17.482], [5.804, 3.642, 18.684], [2.055, 2.811, 22.925], [2.055, 8.06, 22.922], [10.606, 4.41, 17.756], [7.306, 6.771, 23.291], [7.27, 5.637, 19.552], [3.804, 5.396, 21.824], [5.555, 8.059, 22.923], [3.701, 8.006, 19.589], [6.088, 4.408, 14.31], [3.973, 10.328, 15.799], [9.622, 0.63, 14.597], [0.308, 0.146, 21.824], [0.406, 8.062, 18.441], [2.011, 0.294, 17.519], [0.302, 3.962, 23.348], [5.553, 9.526, 21.535], [0.684, 7.939, 16.344], [5.203, 1.771, 19.31], [5.392, 7.113, 19.222], [2.002, 1.301, 19.162], [8.045, 4.185, 15.372], [7.393, 2.217, 15.435], [0.306, 6.772, 23.291], [3.806, 1.522, 23.297], [2.055, 4.275, 21.533], [7.053, 9.844, 17.922], [5.547, 1.05, 15.63], [9.057, 9.53, 21.531], [2.057, 1.549, 21.343], [9.058, 6.801, 21.337], [9.055, 2.809, 22.918], [0.306, 9.213, 23.349], [9.24, 1.546, 19.192], [7.302, 3.96, 23.344], [5.551, 1.547, 21.337], [7.306, 1.52, 23.288], [9.312, 7.074, 19.165], [2.25, 6.795, 19.084], [5.555, 6.798, 21.339], [7.669, 8.239, 19.019], [5.553, 2.81, 22.918], [9.054, 4.278, 21.53], [9.06, 1.55, 21.335], [0.304, 5.395, 21.823], [2.057, 6.797, 21.339], [7.305, 0.144, 21.822], [0.252, 0.33, 19.753], [3.805, 3.963, 23.35], [4.887, 7.902, 15.064], [7.304, 5.395, 21.822], [3.805, 0.145, 21.828], [7.181, 4.876, 16.953], [7.073, 10.163, 15.88], [1.412, 9.572, 15.288], [3.847, 5.492, 19.649], [3.793, 0.432, 19.77], [2.058, 9.524, 21.531], [9.056, 8.062, 22.919], [7.278, 0.6, 19.651], [3.804, 6.77, 23.294], [0.305, 1.521, 23.294], [5.552, 4.277, 21.528], [4.672, 2.881, 16.092], [7.305, 9.211, 23.348], [3.451, 2.722, 18.691], [0.331, 5.644, 19.691], [5.453, 8.612, 17.782], [8.529, 3.456, 18.74], [5.478, 1.76, 10.904], [8.83, 0.547, 17.5], [4.219, 9.396, 12.501], [5.774, 5.095, 12.724], [0.469, 2.656, 18.744], [4.335, 7.813, 16.636], [4.513, 3.429, 14.348], [2.157, 5.598, 14.249], [4.793, 6.194, 17.447], [0.72, 0.676, 14.186], [1.973, 1.491, 15.114], [5.321, 0.762, 12.29], [1.084, 6.135, 15.425], [5.702, 0.88, 17.668], [8.35, 5.768, 14.231], [9.697, 7.924, 15.012], [5.401, 6.729, 12.622], [2.826, 6.955, 13.53], [9.813, 3.701, 16.111], [2.057, 5.012, 17.72], [4.373, 7.89, 13.484], [8.453, 0.823, 15.748]]}, "run_times": ["melt and quench of 2 cells with the learned potential PET-MAD, 64 runs (166 atoms): 2,394 to 5,449 s each on 4 vCPUs (AMD EPYC, Intel Xeon).", "r²SCAN relaxation, 128 runs (166 atoms): 111 to 646 s each on 16 vCPUs (AMD EPYC, Intel Xeon).", "HSE06 single point, 4 runs (166 atoms): 408 to 1,117 s each on 16 vCPUs (AMD EPYC, Intel Xeon)."]}